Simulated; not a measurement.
{"formula": "Ag2F5", "space_group": "P-1", "property": "a calculation that gave no result", "of": {"calculation": "a fit to the energies of spin orders", "settings": {"transition": "Curie"}}, "method": {"name": "a fit to the energies of spin orders, for the crystal as relaxed in r²SCAN", "program": "The DFT code for the ground state"}, "notes": ["The remaining notes are on the crystal's structure and ground state.", "r²SCAN can choose the wrong magnetic order, or give one to a crystal that really has none."], "caution": "Some of these results are doubtful; see the notes after them.", "structure": {"cell": {"a": 4.921, "b": 7.373, "c": 11.18, "alpha": 88.7, "beta": 89.26, "gamma": 74.26}, "sites": [["Ag", "1a", 0, 0, 0], ["Ag", "1b", 0, 0, 0.5], ["Ag", "1c", 0, 0.5, 0], ["Ag", "1g", 0, 0.5, 0.5], ["Ag", "2i", 0.456, 0.2214, 0.2483], ["Ag", "2i", 0.4554, 0.7124, 0.233], ["F", "2i", 0.0149, 0.3405, 0.8646], ["F", "2i", 0.1165, 0.3746, 0.3402], ["F", "2i", 0.0693, 0.2232, 0.5766], ["F", "2i", 0.1637, 0.2696, 0.0922], ["F", "2i", 0.2104, 0.9448, 0.8405], ["F", "2i", 0.3446, 0.9502, 0.3156], ["F", "2i", 0.309, 0.8319, 0.5868], ["F", "2i", 0.3881, 0.8545, 0.0811], ["F", "2i", 0.4412, 0.525, 0.8516], ["F", "2i", 0.5301, 0.5723, 0.3804]], "relaxed_in": "r²SCAN", "starting_structure": "a calculated one from the Open Quantum Materials Database"}, "ground_state": {"method": "r²SCAN", "program": "dft", "energy_above_hull_meV_per_atom": 0, "magnetic_order": "ferrimagnetic"}, "notes_on_the_results": {"notes": ["Those differ slightly, which adds to the error of any difference between the runs, and can by itself fail a check.", "The calculation in r²SCAN gave no ordering temperature. The couplings were to be fitted to the energies of collinear orders. 14 runs were made, in cells of up to 56 atoms, of which 10 are left out, for moments that changed their sizes or directions. The k-meshes have 24 to 48 points. That leaves too few to fix the couplings, so there are no values. Spins that turn over or change size with their order don't follow a Heisenberg model.", "The remaining notes are on the crystal's structure and ground state.", "Its opposed Ag moments are equal, as in an antiferromagnet, and it counts as ferrimagnetic only because no symmetry relates their sites.", "Without a U, the gap in r²SCAN of a compound with moments on an open d shell can be several times too narrow."]}, "run_times": {"this_calculation": ["r²SCAN single point, 5 runs (spin-polarised): from 27 s (28 atoms, 48 k-points) to 3.2 min (56 atoms, 32 k-points) on 16 vCPUs (Intel Xeon), summing to 6.8 min.", "r²SCAN single point, 13 runs (spin-polarised): from 65 s (28 atoms, 48 k-points) to 6.0 min (56 atoms, 32 k-points) on 16 vCPUs (Intel Xeon), summing to 42 min.", "Together these used 13 vCPU-hours."]}}